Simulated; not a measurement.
{"material": "A free film of monoclinic (P2₁/c) ZrO2 with (011) faces, 8 layers of cations thick, at its crystal's own lattice, with 1 × (3 O replaced by 2 N) on each face of the cell", "series": ["A free film of monoclinic (P2₁/c) ZrO2 with (011) faces, 8 layers of cations thick, at its crystal's own lattice, with both faces ended alike. What changes is the ending.", "A free film of a compound in the phase monoclinic (P2₁/c) with (011) faces, 8 layers of cations thick, at its crystal's own lattice, with 1 × (3 O replaced by 2 N) on each face of the cell. What changes is the compound.", "A free film of ZrO2 with faces that come from the fluorite cube's {110}, 8 layers of cations thick, at its crystal's own lattice, with 1 × (3 O replaced by 2 N) on each face of the cell. What changes is the phase and its face."], "method": "Plane-wave PAW DFT in VASP 6.6.1, with static nuclei and a 600 eV cutoff, on a neutral periodic film of Zr16O26N4 with 14 Å of vacuum and a dipole correction. It was cut from the crystal's r²SCAN+rVV10 structure (indexed on a cell of 5.130, 5.234 and 5.291 Å at 90.0°, 99.1° and 90.0°), with a face of 5.130 × 7.442 Å at 83.5°. Energies are on a 3×1 k-mesh that is shifted off Γ. Levels are on a 2×2 one with Γ, which can miss a band's edge, and so are HSE06's energies, as differences from r²SCAN+rVV10's. One-shot HSE06 is HSE06's energy and levels on r²SCAN+rVV10's orbitals, without self-consistency. There is no vibrational energy, substrate or electrode. The learned potential PET-MAD, with an electrostatic term of ours, relaxed 593 arrangements of a face on 1 cut of the crystal, with the inside held, and then 31 whole films. It also relaxed 3 starts made from the forms that like films take at another thickness or strain, in a smaller cell or in a like compound. This film comes from such a start. With steps from PET-MAD, r²SCAN+rVV10 relaxed 4 structures, and this is the lowest that keeps the phase. The others ended +0.20, +0.40 and +0.59 eV from it. No larger cell was searched, and no other phase unless this film or a like one fell into it. Every atom was free, with no symmetry. The other functionals' values are single points on that structure and on its crystal's. By our own marks, a film keeps its phase if at most a twentieth of its middle layers' bonds break, as few are new, and as vectors they lie within 0.42 Å of the crystal's on average. A bond that moves by over 1.2 Å counts as broken.", "known_errors": ["We have no measured energy for this sort of ending.", "The crystals' ionisation energies in HSE06, one-shot or self-consistent, against 9 from photoemission on oxides and GaN: 7% off on average (our mark is 10%), and 3 are too large in size; the changes between them are 71% off (mark 50%), and 24 of 27 go the right way. This missed our marks.", "A search with twice the effort, from another seed, found a lower form, by over 0.02 J/m², in 3 of 34 films with an ending or moved ions that keep their phase. The largest gain was 0.09 J/m², or 8% of their mean surface energy.", "The records give the forms so found, but a film with no such start may have missed as much.", "In PBEsol, Quantum ESPRESSO's energies for each area differ from VASP's by 1.1% on average, in 82 of our bare films.", "On average over the 319 of our bare ZrO2 films that had both, one-shot HSE06 differs from self-consistent HSE06 by 0.2% in the energy for each area, +0.05 eV (+0.6%) in the ionisation energy and +0.12 eV (+2.4%) in the gap."], "thickness_at_the_crystal's_density_nm": 1.48, "r²SCAN+rVV10_phase": "Of the 78 bonds that its middle has as cut, it has broken 0, and it has made 0 new. As vectors they lie 0.10 Å from the crystal's. The coordination there is 6.8. So it keeps its phase.", "energies": {"about": "The film's energy over that of its crystal and the gases, for the area of its two faces, so it's their mean. The cell takes up 4 NH3 and gives off 6 H2O, as free molecules at 0 K.", "surface_energy_J_per_m2": {"r²SCAN+rVV10": 3.856, "r²SCAN": 3.6, "PBEsol": 3.291, "LDA": 3.674, "one-shot HSE06": 3.319, "HSE06": 3.321, "spread_as_percent_of_the_main_value": 15}, "the_compound's_usual_phase": "monoclinic (P2₁/c)", "the_film's_energy_over_that_phase's_crystal_and_the_gases_meV_per_cation": {"r²SCAN+rVV10": 1141.2, "r²SCAN": 1065.5, "PBEsol": 974.1, "LDA": 1087.2, "one-shot HSE06": 982.2, "HSE06": 982.9}, "coverage": "2.64 × (3 O replaced by 2 N) per nm²", "energy_of_the_change_from_the_bare_film_eV": {"for": "each (3 O replaced by 2 N)", "r²SCAN+rVV10": 4.865, "r²SCAN": 4.761, "PBEsol": 4.264, "LDA": 4.699, "one-shot HSE06": 4.339, "HSE06": 4.345, "methods_agree_on_the_sign": "yes"}}, "r²SCAN+rVV10_stress": {"about": "The film's stress beyond its crystal's, as the mean of its two faces. It's positive where a face would shrink, and x is along the cell's first axis.", "surface_stress_N_per_m": {"xx": -1.95, "yy": 2.68, "xy": 1.36}}, "levels_eV": {"the_top's_vacuum_over_the_bottom's": {"r²SCAN+rVV10": 0.0, "r²SCAN": 0.0, "PBEsol": 0.0, "LDA": 0.0, "HSE06": 0.0}, "about_the_edges": "Against the vacuum beside each face. The film's own edges are its last filled and first empty levels, wherever in the film they lie. The crystal's edges are those of the bulk, placed by the mean potential at the middle layers' cations, so they leave out surface states and confinement.", "the_film's_own_edges": {"r²SCAN+rVV10": {"top": {"ionisation_energy": 5.26, "electron_affinity": 1.44}, "bottom": {"ionisation_energy": 5.26, "electron_affinity": 1.44}, "gap": 3.83}, "one-shot HSE06": {"top": {"ionisation_energy": 5.93, "electron_affinity": 1.19}, "bottom": {"ionisation_energy": 5.93, "electron_affinity": 1.19}, "gap": 4.74}, "HSE06": {"top": {"ionisation_energy": 5.8, "electron_affinity": 1.2}, "bottom": {"ionisation_energy": 5.8, "electron_affinity": 1.2}, "gap": 4.6}}, "the_crystal's_edges": {"r²SCAN+rVV10": {"top": {"ionisation_energy": 5.32, "electron_affinity": 1.18}, "bottom": {"ionisation_energy": 5.32, "electron_affinity": 1.18}, "gap": 4.15}, "one-shot HSE06": {"top": {"ionisation_energy": 6.05, "electron_affinity": 0.74}, "bottom": {"ionisation_energy": 6.05, "electron_affinity": 0.74}, "gap": 5.31}, "HSE06": {"top": {"ionisation_energy": 5.88, "electron_affinity": 0.66}, "bottom": {"ionisation_energy": 5.88, "electron_affinity": 0.66}, "gap": 5.22}}, "change_in_the_crystal's_ionisation_energy_from_the_bare_film_as_the_faces'_mean": {"r²SCAN+rVV10": -0.97, "one-shot HSE06": -0.97, "HSE06": -1.06, "methods_agree_on_the_sign": "yes"}}, "r²SCAN+rVV10_structure": {"about": "Coordinations are Hoppe's effective ones, with their weighted bond lengths. An anion's charge is Bader's, with its hydrogens'. A face's anions are those down to 1.2 Å under its outer layer of cations.", "space_group_within_0.05_A": "P-1", "its_cut_leaves_two_like_faces": true, "the_crystal": {"coordination": 6.7, "bond_A": 2.143, "bader_charge_e": 2.67, "anions": ["4 O on 3 cations at 2.10 Å, -1.31 e", "4 O on 4 cations at 2.21 Å, -1.36 e"]}, "layers_of_cations_from_the_top": {"coordination": [4.6, 6.1, 6.8, 6.7, 6.7, 6.8, 6.1, 4.6], "bond_A": [2.067, 2.149, 2.156, 2.14, 2.14, 2.156, 2.149, 2.067], "bader_charge_e": [2.45, 2.56, 2.64, 2.67, 2.67, 2.64, 2.56, 2.45]}, "spacings_between_them_A": [1.389, 2.135, 1.552, 2.158, 1.552, 2.135, 1.389], "their_changes_from_the_crystal's_percent": [-10.5, -0.5, 0.0, 0.6, 0.0, -0.5, -10.5], "each_face's_anions_and_any_foreign_ones_inside": {"top": ["4 O on 3 cations at 2.16 Å, -1.35 e"], "bottom": ["4 O on 3 cations at 2.16 Å, -1.35 e"], "inside": ["4 N on 4 cations at 2.13 Å, -1.63 e"]}, "cell_A": [[5.13, 0.0, 0.0], [0.84, 7.395, 0.0], [0.0, 0.0, 27.4]], "fractional_positions": {"O": "0.8634 0.1182 0.7440; 0.7994 0.6250 0.7383; 0.4009 0.1638 0.7136; 0.2790 0.8262 0.7094; 0.4344 0.4883 0.6650; 0.3315 0.0093 0.6128; 0.9531 0.6208 0.6040; 0.8512 0.1407 0.5975; 0.4867 0.6633 0.5722; 0.3548 0.3416 0.5671; 0.9972 0.8646 0.5354; 0.8963 0.3872 0.5300; 0.5158 0.9961 0.5234; 0.4181 0.5147 0.4766; 0.0376 0.1237 0.4700; 0.9368 0.6462 0.4646; 0.5790 0.1692 0.4329; 0.4472 0.8475 0.4278; 0.0827 0.3701 0.4024; 0.9807 0.8901 0.3960; 0.6023 0.5015 0.3872; 0.4994 0.0226 0.3349; 0.6548 0.6847 0.2906; 0.5329 0.3472 0.2864; 0.1345 0.8859 0.2617; 0.0704 0.3928 0.2560", "Zr": "0.6320 0.9105 0.7277; 0.6653 0.3654 0.7216; 0.0670 0.6278 0.6767; 0.0980 0.0833 0.6712; 0.6811 0.4155 0.6021; 0.6898 0.8785 0.5899; 0.1595 0.1301 0.5453; 0.1719 0.5879 0.5334; 0.7621 0.9228 0.4666; 0.7743 0.3807 0.4546; 0.2441 0.6324 0.4101; 0.2528 0.0953 0.3979; 0.8358 0.4276 0.3288; 0.8668 0.8831 0.3233; 0.2685 0.1455 0.2784; 0.3018 0.6005 0.2723", "N": "0.9277 0.3584 0.6698; 0.8183 0.8824 0.6652; 0.1154 0.6285 0.3348; 0.0061 0.1525 0.3302"}}, "run_times": ["a crystal's r²SCAN+rVV10 relaxation in VASP, with steps from PET-MAD (12 atoms): 274 s on 16 vCPUs (AMD EPYC).", "a search of the faces with the learned potential PET-MAD, 5 runs (46 to 48 atoms): 86 to 292 s each on 16 vCPUs (AMD EPYC, Intel Xeon).", "a film's r²SCAN+rVV10 relaxation in VASP, with steps from PET-MAD, 5 runs (46 to 48 atoms): 516 to 695 s each on 16 vCPUs (AMD EPYC, Intel Xeon).", "relaxations with the learned potential PET-MAD, 4 runs (46 to 48 atoms): 29 to 54 s each on 8 vCPUs (AMD EPYC, Intel Xeon).", "a film's single points in VASP, in r²SCAN+rVV10, r²SCAN, PBEsol and the LDA, with Bader's charges by critic2, 2 runs (46 to 48 atoms): 691 to 1,017 s each on 16 vCPUs (AMD EPYC, Intel Xeon).", "a film's one-shot HSE06 single point in VASP, after one in r²SCAN+rVV10, 2 runs (46 to 48 atoms): 867 to 877 s each on 16 vCPUs (AMD EPYC).", "a film's HSE06 single point in VASP, after one in r²SCAN+rVV10, 2 runs (46 to 48 atoms): 4,345 to 4,465 s each on 32 vCPUs (AMD EPYC).", "a crystal's single points in VASP, in r²SCAN+rVV10, r²SCAN, PBEsol and the LDA, with Bader's charges by critic2 (12 atoms): 224 s on 8 vCPUs (AMD EPYC).", "a crystal's one-shot HSE06 single point in VASP, after one in r²SCAN+rVV10, 2 runs (12 atoms): 176 to 197 s each on 8 vCPUs (AMD EPYC).", "a crystal's HSE06 single point in VASP, after one in r²SCAN+rVV10, 2 runs (12 atoms): 1,148 to 1,175 s each on 32 vCPUs (AMD EPYC).", "a crystal's single points in VASP, in r²SCAN+rVV10, r²SCAN, PBEsol and the LDA, with Bader's charges by critic2 (12 atoms): 179 s on 16 vCPUs (AMD EPYC).", "a molecule's r²SCAN+rVV10 relaxation in VASP, and its single points in the other functionals, 2 runs (3 to 4 atoms): 344 to 457 s each on 16 vCPUs (AMD EPYC, Intel Xeon)."]}